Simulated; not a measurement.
{"formula": "TlIn2Br2Cl", "space_group": "I4/mmm", "property": "effective masses", "method": {"name": "r²SCAN+rVV10 without spin–orbit coupling or phonons, as the bare bands' conductivity masses, averaged over each edge's carriers at 300 K", "program": "The DFT code and BoltzTraP2 26.3.1", "known_error": "In our tests against HSE06 with spin–orbit coupling, r²SCAN's mean masses were 8% off for the electrons of 12 semiconductors and 13% off for the holes of nine, which were mostly too light."}, "notes": ["A carrier's mass is the harmonic mean over directions.", "The distance to the next band is the least at one k-point, among the states within 0.1 eV of the edge.", "Spin–orbit coupling on its heavy atoms can change the masses markedly.", "Coordinates of k are in the reciprocal axes of the conventional cell.", "The remaining notes are on the crystal's structure and ground state.", "Without spin–orbit coupling, the gap in r²SCAN+rVV10 of a halide of Tl or Pb is typically about 10% too narrow.", "With spin–orbit coupling a gap in r²SCAN+rVV10 is usually too narrow, so it needn't be nearer the real one than the gap without."], "values": {"electron_mass_mₑ": 0.32, "electron_masses_by_direction_mₑ": {"in the ab plane": 0.32, "along c": 0.31}, "electron_density_of_states_mass_mₑ": 0.79, "effective_density_of_conduction_states_at_300_K_per_cm3": 1.8e+19, "conduction_bottom_at": "zone-boundary point k = (0.5, 0, 0.5)", "distance_to_the_next_conduction_band_eV": 0.37, "hole_mass_mₑ": 0.35, "hole_masses_by_direction_mₑ": {"in the ab plane": 0.27, "along c": 0.81}, "hole_density_of_states_mass_mₑ": 0.9, "effective_density_of_valence_states_at_300_K_per_cm3": 2.1e+19, "valence_top_at": "zone-boundary point k = (0.5, 0, 0.5)", "distance_to_the_next_valence_band_eV": 0.31}, "structure": {"cell": {"a": 4.586, "c": 19.461}, "sites": [["Tl", "2a", 0, 0, 0], ["In", "4e", 0, 0, 0.3377], ["Br", "4e", 0, 0, 0.1701], ["Cl", "2b", 0, 0, 0.5]], "relaxed_in": "r²SCAN+rVV10", "starting_structure": "a calculated one from the Alexandria database"}, "ground_state": {"method": "r²SCAN+rVV10", "program": "dft", "energy_above_hull_meV_per_atom": 75, "magnetic_order": "none"}, "run_times": {"this_property": ["r²SCAN+rVV10 single point with band energies, 2 runs (6 atoms, 75 k-points): 9 s (bands at 30 k-points) and 10 s (bands at 95 k-points) on 4 vCPUs (Intel Xeon).", "r²SCAN+rVV10 single point with band energies, 4 runs (6 atoms, 75 k-points): from 4 s (bands at 241 k-points) to 8 s (bands at 320 k-points) on 16 vCPUs, summing to 22 s.", "BoltzTraP2, band interpolation and Boltzmann transport (6 atoms, 4 bands, 497 irreducible k-points): 9 s on 4 vCPUs (AMD EPYC).", "Together these used 7.7 vCPU-minutes."]}}